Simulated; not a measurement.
{"material": "amorphous SiO₂/largely crystalline HfO₂ with an oxide layer of 75% Zr and 25% Sr", "family": "dipole layers between amorphous silica and largely crystalline hafnia", "design": {"dopant": "Sr", "codopant": "Zr", "share": 75}, "added_cations_1e14_per_cm2": {"Sr": 1.81, "Zr": 5.44}, "method": "Learned potentials made this structure. NEP89 quenched the two films, and PET-MAD relaxed them, and then, with every mass set to 25 u, melted the middle of the stack at 5000 K, held it at 3200 K for 4.5 ps, cooled it to 1400 K in 9 ps and then to 100 K, and relaxed it. r²SCAN at 500 eV (PAW, Γ point, dipole correction) then relaxed it for up to 12 steps, towards 0.12 eV/Å. Atoms tagged 0 stayed where the potentials put them, and those tagged 2 moved as one body. The undoped stacks' and crystalline oxides' values were calculated beforehand in the DFT code, with the same PAW files. A threshold shift is the vacuum step of a blank, which is the same stack with a layer of HfO₂, less this stack's.", "check_against_measurements": "This method missed its check: for six elements, differences between mean shifts were 0.32 V off, where 0.25 was allowed and predicting no change gives 0.44. That supports a large change's direction, and not its size. The other quantities are unchecked. Measured with Sr alone, in other stacks: the most negative of five caps of unknown dose (Kirsch et al., Applied Physics Letters, 2008), whose shifts were 0.25 to 0.6 V in size (Sivasubramani et al., VLSI Symposium 2007). No measured shift was compared for Zr.", "limits": "There is no silicon channel, gate metal or fixed charge, and the layer was put at the interface by hand. The potentials have no explicit long-range electrostatics. PET-MAD's energies favour large dipoles more than r²SCAN's do, so it probably exaggerates differences between layers. The slab's free faces can set its gap. The melt's height is fixed by an assumed volume for each oxide, which the added thickness mostly repeats.", "note": "This is one small glass. Its step scatters from glass to glass by 0.6 to 1.2 V, depending on the layer, so only the mean of many is a prediction. A state's shares are as the DFT code divides it among the atoms, and another division would give other shares.", "zero_of_the_shifts": "The blank only adds HfO₂ to HfO₂, which should shift nothing, yet its vacuum step lies 0.26 ± 0.05 V from that of the stack with no layer, for an unknown cause. So the zero of these shifts is unsure by about that much, and those from the blank were mostly more negative than the measured ones.", "threshold_shift_of_all_cells_V": {"mean": -0.429, "standard_error": 0.064, "cells": 127, "mean_from_the_stack_with_no_layer": -0.161}, "r2SCAN": {"vacuum_step_hafnia_less_silica_eV": -1.005, "slab_gap_eV": 4.052, "highest_filled_state_shares": {"O": 0.94, "Si": 0.05, "Hf": 0.0, "Zr": 0.0, "Sr": 0.01}, "lowest_empty_state_shares": {"O": 0.33, "Si": 0.0, "Hf": 0.09, "Zr": 0.57, "Sr": 0.0}, "threshold_shift_V": -0.377, "largest_force_left_eV_per_angstrom": 0.253, "dopants": {"Sr": {"effective_coordination_number": 4.76, "oxygen_bond_angstrom": 2.525, "share_of_its_oxygens_on_Si": 0.56, "share_of_its_oxygens_on_Hf": 0.56}, "Zr": {"effective_coordination_number": 5.24, "oxygen_bond_angstrom": 2.07, "share_of_its_oxygens_on_Si": 0.25, "share_of_its_oxygens_on_Hf": 0.71}}, "Si_O_Si_bridges": 42, "oxygens_on_one_Si": 12, "O_O_bonds": 0}, "structure_from_the_learned_potentials": {"cell_angstrom": [10.5, 10.5, 29.0], "elements": "O O O O O O O O Si O Si O O O Si O Si O O Si O Si O O Si Si Si O O O Si O O O Si O Si O O O Si O O O O O O O O Si Si Si Si O Si O O O O Si O O Si O Si O Si O O O Si Si Hf O O Hf Hf O O O O Hf O O O O O Hf O Hf O O O O Hf O O Hf O Hf O Hf O O O O O O Hf O O O O Hf Hf Hf O Hf O O Hf O O O Hf O Hf O O O Hf Hf O O Hf O Hf O O O Hf O Hf O O O Zr Zr O Zr O O O O Zr O O Sr Zr Sr Zr O O O O O", "tags": "0010101011011011001010000001111001010101011010001010001011110011101010112121222212122121111211212112121222112222121121221121221221221121111212111111111111111111111111", "positions_angstrom": [[5.346, 7.885, 5.413], [6.791, 5.822, 5.814], [6.622, 8.692, 9.442], [0.037, 2.566, 6.629], [6.148, 8.43, 14.011], [3.437, 4.273, 8.048], [8.899, 5.95, 11.79], [1.665, 0.792, 5.661], [3.683, 9.106, 10.95], [6.137, 0.692, 10.108], [1.586, 2.216, 6.423], [7.329, 4.979, 9.963], [10.177, 8.455, 10.845], [2.336, 8.826, 7.159], [7.19, 10.3, 9.292], [1.97, 3.235, 10.164], [7.77, 0.373, 6.262], [4.191, 5.452, 5.789], [7.001, 4.385, 12.624], [1.474, 7.513, 7.636], [4.764, 1.832, 12.136], [8.383, 5.905, 6.083], [7.542, 0.557, 7.857], [5.347, 9.317, 7.609], [9.937, 8.491, 5.873], [5.214, 8.133, 8.724], [2.143, 9.734, 5.798], [0.095, 3.799, 11.868], [4.882, 8.866, 11.992], [4.018, 8.038, 9.758], [9.107, 9.554, 11.415], [5.153, 6.782, 7.809], [8.458, 3.424, 7.948], [2.568, 4.109, 12.705], [2.932, 2.97, 8.863], [3.594, 0.106, 10.473], [5.375, 6.476, 6.212], [10.444, 10.073, 15.609], [8.534, 5.994, 7.708], [2.292, 8.466, 11.534], [9.028, 3.075, 6.45], [6.837, 2.996, 14.882], [9.926, 4.967, 9.626], [8.937, 9.77, 5.962], [0.971, 6.248, 11.464], [9.098, 7.178, 5.336], [3.725, 9.862, 5.357], [1.899, 6.135, 6.856], [8.611, 10.335, 10.086], [8.52, 4.809, 8.818], [6.341, 8.278, 12.434], [2.922, 4.879, 6.617], [5.168, 9.394, 5.981], [10.449, 7.977, 7.327], [9.104, 9.578, 16.338], [0.84, 8.941, 5.094], [6.306, 6.72, 11.838], [1.594, 1.739, 12.527], [9.834, 10.353, 12.585], [1.631, 3.19, 11.795], [6.382, 10.398, 5.548], [2.355, 1.893, 7.809], [1.071, 7.706, 10.732], [4.305, 2.386, 9.489], [6.464, 4.382, 14.168], [8.192, 1.866, 5.754], [4.738, 1.334, 10.651], [2.261, 3.598, 5.825], [1.538, 7.369, 9.232], [8.988, 4.465, 5.598], [10.218, 5.206, 11.211], [7.377, 5.498, 11.522], [3.953, 2.387, 23.481], [4.387, 9.639, 18.745], [2.664, 4.14, 23.851], [0.179, 7.632, 18.437], [1.287, 4.139, 22.381], [0.165, 9.389, 22.084], [7.945, 5.882, 21.89], [7.939, 9.384, 21.89], [5.464, 7.701, 16.57], [3.95, 9.387, 23.482], [4.51, 2.027, 18.892], [5.418, 5.888, 22.083], [5.104, 7.637, 23.902], [8.293, 8.294, 15.761], [2.691, 9.387, 21.898], [8.354, 2.389, 16.064], [9.311, 7.723, 19.993], [4.659, 5.904, 15.99], [9.294, 0.638, 19.95], [7.909, 7.636, 23.842], [6.844, 9.29, 18.13], [9.042, 4.207, 16.622], [1.286, 7.64, 22.383], [1.461, 7.663, 20.173], [2.658, 0.637, 23.853], [5.366, 7.675, 18.685], [1.316, 4.314, 16.219], [3.955, 5.887, 23.479], [8.98, 6.443, 17.96], [6.538, 4.139, 22.376], [6.78, 7.648, 20.219], [10.35, 7.64, 23.906], [5.106, 4.138, 23.904], [2.661, 7.64, 23.854], [1.567, 9.347, 18.092], [9.279, 4.059, 19.442], [9.198, 9.387, 23.474], [2.695, 5.891, 21.898], [0.168, 2.39, 22.085], [5.414, 9.39, 22.086], [6.861, 4.039, 20.251], [9.2, 2.388, 23.474], [6.374, 9.252, 15.774], [2.788, 2.533, 19.84], [5.101, 0.639, 23.906], [5.718, 0.588, 18.242], [7.908, 0.64, 23.839], [10.348, 0.638, 23.903], [2.742, 5.906, 19.685], [4.876, 4.702, 14.138], [7.911, 4.141, 23.852], [7.749, 8.896, 12.024], [6.531, 0.639, 22.374], [7.942, 2.396, 21.891], [8.227, 9.449, 19.75], [0.17, 5.89, 22.09], [10.352, 4.137, 23.905], [6.736, 0.618, 20.158], [1.285, 0.639, 22.381], [9.2, 5.886, 23.477], [1.525, 4.084, 20.24], [7.066, 2.343, 18.047], [6.534, 7.639, 22.373], [3.972, 7.544, 20.128], [5.549, 3.9, 18.572], [4.02, 4.308, 19.798], [1.98, 0.664, 20.23], [2.693, 2.385, 21.899], [8.058, 5.899, 19.696], [5.415, 2.39, 22.085], [8.268, 2.309, 19.806], [5.294, 0.325, 16.295], [9.931, 5.785, 14.392], [6.418, 5.808, 18.438], [8.757, 6.177, 15.917], [0.377, 0.933, 13.926], [3.128, 6.53, 14.83], [1.044, 0.676, 17.176], [7.962, 0.234, 16.076], [6.889, 5.653, 15.157], [1.109, 5.799, 18.456], [0.279, 7.224, 16.377], [2.729, 9.297, 19.793], [1.763, 2.404, 18.112], [1.872, 1.134, 15.44], [3.83, 2.355, 14.213], [1.224, 5.935, 15.219], [3.729, 6.052, 12.456], [0.292, 3.911, 17.931], [9.482, 9.383, 17.905], [9.6, 2.183, 14.56], [3.804, 6.356, 17.901], [4.822, 4.093, 16.763], [9.889, 1.882, 17.453]]}, "structure_after_r2SCAN": {"cell_angstrom": [10.5, 10.5, 29.0], "elements": "O O O O O O O O Si O Si O O O Si O Si O O Si O Si O O Si Si Si O O O Si O O O Si O Si O O O Si O O O O O O O O Si Si Si Si O Si O O O O Si O O Si O Si O Si O O O Si Si Hf O O Hf Hf O O O O Hf O O O O O Hf O Hf O O O O Hf O O Hf O Hf O Hf O O O O O O Hf O O O O Hf Hf Hf O Hf O O Hf O O O Hf O Hf O O O Hf Hf O O Hf O Hf O O O Hf O Hf O O O Zr Zr O Zr O O O O Zr O O Sr Zr Sr Zr O O O O O", "tags": "0010101011011011001010000001111001010101011010001010001011110011101010112121222212122121111211212112121222112222121121221121221221221121111212111111111111111111111111", "positions_angstrom": [[5.346, 7.885, 5.413], [6.791, 5.822, 5.814], [6.608, 8.673, 9.439], [0.037, 2.566, 6.629], [6.137, 7.949, 13.864], [3.437, 4.273, 8.048], [8.823, 5.843, 11.771], [1.665, 0.792, 5.661], [3.634, 9.018, 10.934], [6.116, 0.669, 10.104], [1.586, 2.216, 6.423], [7.282, 4.889, 9.866], [10.082, 8.215, 10.647], [2.336, 8.826, 7.159], [7.173, 10.289, 9.289], [2.034, 3.334, 10.202], [7.77, 0.373, 6.262], [4.191, 5.452, 5.789], [7.002, 4.076, 12.375], [1.474, 7.513, 7.636], [4.717, 1.734, 12.179], [8.383, 5.905, 6.083], [7.542, 0.557, 7.857], [5.347, 9.317, 7.609], [9.937, 8.491, 5.873], [5.214, 8.133, 8.724], [2.143, 9.734, 5.798], [-0.062, 3.606, 11.682], [4.871, 8.748, 11.935], [3.986, 8.0, 9.71], [9.07, 9.311, 11.315], [5.153, 6.782, 7.809], [8.458, 3.424, 7.948], [2.148, 3.998, 12.894], [2.932, 2.97, 8.863], [3.585, 0.028, 10.47], [5.375, 6.476, 6.212], [10.666, 9.494, 15.28], [8.534, 5.994, 7.708], [2.208, 8.426, 11.483], [9.028, 3.075, 6.45], [7.015, 2.44, 14.558], [9.915, 4.997, 9.606], [8.937, 9.77, 5.962], [0.94, 6.131, 11.47], [9.098, 7.178, 5.336], [3.725, 9.862, 5.357], [1.899, 6.135, 6.856], [8.586, 10.254, 10.091], [8.52, 4.809, 8.818], [6.29, 8.035, 12.295], [2.922, 4.879, 6.617], [5.168, 9.394, 5.981], [10.449, 7.977, 7.327], [9.318, 8.987, 15.977], [0.84, 8.941, 5.094], [6.215, 6.496, 11.663], [1.543, 1.52, 12.235], [9.901, 9.981, 12.485], [1.477, 3.047, 11.754], [6.382, 10.398, 5.548], [2.355, 1.893, 7.809], [1.039, 7.572, 10.695], [4.272, 2.36, 9.539], [6.573, 3.859, 13.937], [8.192, 1.866, 5.754], [4.704, 1.268, 10.679], [2.261, 3.598, 5.825], [1.568, 7.261, 9.211], [8.988, 4.465, 5.598], [10.166, 5.114, 11.212], [7.345, 5.323, 11.427], [4.227, 1.73, 23.175], [4.643, 9.003, 18.508], [2.938, 3.483, 23.545], [0.438, 6.962, 18.034], [1.562, 3.482, 22.075], [0.44, 8.732, 21.778], [8.22, 5.225, 21.584], [8.214, 8.727, 21.584], [5.631, 7.11, 16.357], [4.224, 8.73, 23.176], [4.717, 1.391, 18.611], [5.693, 5.231, 21.777], [5.378, 6.98, 23.596], [8.488, 7.709, 15.415], [2.966, 8.73, 21.592], [8.517, 1.822, 15.806], [9.596, 7.092, 19.654], [4.807, 5.329, 15.767], [9.56, -0.017, 19.644], [8.184, 6.978, 23.536], [7.091, 8.672, 17.842], [9.239, 3.61, 16.351], [1.561, 6.983, 22.077], [1.702, 7.005, 19.85], [2.933, -0.02, 23.547], [5.602, 7.032, 18.45], [1.533, 3.646, 15.885], [4.23, 5.23, 23.173], [9.181, 5.846, 17.65], [6.813, 3.481, 22.07], [7.055, 7.018, 19.922], [10.624, 6.982, 23.6], [5.38, 3.48, 23.598], [2.936, 6.983, 23.548], [1.808, 8.689, 17.773], [9.522, 3.448, 19.144], [9.472, 8.73, 23.168], [2.97, 5.234, 21.592], [0.442, 1.732, 21.779], [5.688, 8.732, 21.78], [7.114, 3.372, 19.95], [9.474, 1.731, 23.168], [6.572, 8.67, 15.614], [2.988, 1.883, 19.533], [5.376, -0.019, 23.6], [5.955, -0.028, 18.047], [8.183, -0.017, 23.533], [10.623, -0.019, 23.597], [2.955, 5.252, 19.406], [4.969, 4.088, 13.956], [8.185, 3.483, 23.546], [7.707, 8.666, 11.938], [6.806, -0.018, 22.068], [8.216, 1.739, 21.585], [8.514, 8.79, 19.444], [0.445, 5.233, 21.784], [10.627, 3.479, 23.599], [7.01, -0.007, 19.865], [1.559, -0.018, 22.075], [9.474, 5.229, 23.171], [1.757, 3.438, 19.949], [7.276, 1.727, 17.756], [6.808, 6.982, 22.067], [4.21, 6.896, 19.868], [5.768, 3.279, 18.314], [4.235, 3.651, 19.52], [2.195, 0.002, 19.924], [2.968, 1.728, 21.593], [8.32, 5.258, 19.384], [5.69, 1.732, 21.779], [8.546, 1.671, 19.483], [5.522, -0.195, 16.06], [10.034, 5.093, 14.036], [6.647, 5.166, 18.172], [8.994, 5.587, 15.598], [0.634, 0.487, 13.701], [3.304, 5.969, 14.617], [1.178, 0.006, 16.942], [8.182, -0.343, 15.78], [7.023, 5.098, 14.93], [1.337, 5.139, 18.153], [0.48, 6.464, 15.994], [2.951, 8.634, 19.493], [1.941, 1.748, 17.822], [2.091, 0.552, 15.248], [4.32, 1.676, 14.608], [1.435, 5.111, 14.672], [3.904, 5.381, 12.231], [0.509, 3.279, 17.595], [9.745, 8.782, 17.538], [9.841, 1.682, 14.38], [4.032, 5.697, 17.671], [5.01, 3.448, 16.5], [10.031, 1.292, 17.23]]}, "run_times": ["melt and quench of 2 cells with the learned potential PET-MAD, 64 runs (166 atoms): 2,000 to 5,212 s each on 4 vCPUs (AMD EPYC, Intel Xeon).", "r²SCAN relaxation, 128 runs (166 atoms): 101 to 847 s each on 16 vCPUs (AMD EPYC, Intel Xeon).", "HSE06 single point, 4 runs (166 atoms): 490 to 643 s each on 16 vCPUs (AMD EPYC)."]}